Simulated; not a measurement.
{"formula": "Ba3SrS4", "space_group": "P4/mmm", "property": "surface energy and band edges", "of": {"face": "(0 0 1)", "terminations": ["BaS, with SrS at 3.08 Å beneath it as cut", "BaS, with BaS at 3.22 Å and SrS at 6.30 Å beneath it as cut"]}, "method": {"name": "r²SCAN+rVV10 on a slab, with HSE06 for the band edges that are marked so", "program": "dft", "known_error": "In our tests on ten faces, ionisation energies were on average 0.4 eV off in HSE06 and 0.8 in r²SCAN, and up to 1.1 and 1.7 too low (MgO), and seven faces' affinities 0.3 and 0.4 eV off on average, and up to 0.9 and 1.2; the surface energy is untested."}, "notes": ["The band edges are the crystal's own, and leave out the face's states in the gap, which either side may hold.", "The cut breaks 10.0 Ba–S (3.20 to 3.24 Å) bonds per nm², for the two new faces together.", "The slab's two sides differ, so its energy and stress are their means, and any pair of numbers is in the order of the terminations.", "The slab is bare and stoichiometric. A learned potential (PET-OMat) chose its cut and starting positions, from which r²SCAN+rVV10 relaxed it, with its middle held. A reconstruction may have been missed.", "The remaining notes are on the crystal's structure and ground state.", "The gap in r²SCAN+rVV10 is typically 20 to 30% too narrow, by our tests."], "values": {"mean_surface_energy_J_per_m2": 0.45, "ionisation_energy_eV": [4.39, 4.6], "electron_affinity_eV": [1.88, 2.09], "ionisation_energy_hse06_eV": [4.72, 4.93], "electron_affinity_hse06_eV": [1.59, 1.81], "filled_surface_states_above_valence_top_eV": 0.18, "mean_tensile_surface_stress_averaged_over_directions_N_per_m": 0.7, "outer_atoms_move_out_from_slab_middle_A": [{"Ba": -0.04, "S": -0.06}, {"Ba": -0.05, "S": -0.03}]}, "structure": {"cell": {"a": 4.464, "c": 12.599}, "sites": [["Ba", "1a", 0, 0, 0], ["Ba", "2h", 0.5, 0.5, 0.254], ["Sr", "1b", 0, 0, 0.5], ["S", "1c", 0.5, 0.5, 0], ["S", "1d", 0.5, 0.5, 0.5], ["S", "2g", 0, 0, 0.2575]], "relaxed_in": "r²SCAN+rVV10", "starting_structure": "a calculated one from the Open Quantum Materials Database", "slab": {"atoms": 16, "thickness_A": 25.2, "surface_cell": {"a": 4.46, "b": 4.46, "gamma": 90.0}}}, "ground_state": {"method": "r²SCAN+rVV10", "program": "dft", "energy_above_hull_meV_per_atom": 20, "magnetic_order": "none"}, "notes_on_the_results": {"notes": ["Another cut of this face gives 0.53 J/m², as the mean of its two sides."]}, "run_times": {"this_property": ["The learned potential PET-OMat, first guess at the structure, which DFT may not use (8 atoms): 10 s on 4 vCPUs (AMD EPYC).", "The learned potential PET-OMat, screening and relaxations of candidate slabs, 3 runs (at most 128 atoms): from 23 s (1 face) to 1.9 min (14 faces) on 16 vCPUs, summing to 3.0 min.", "r²SCAN+rVV10 single point, 14 runs: from 5 s (8 atoms, 9 k-points, cell with vacuum) to 60 s (32 atoms, 2 k-points, cell with vacuum) on 4 vCPUs, summing to 4.5 min.", "r²SCAN+rVV10 single point, 8 runs (cell with vacuum): from 19 s (32 atoms, 8 k-points) to 89 s (96 atoms, 4 k-points) on 16 vCPUs, summing to 6.3 min.", "r²SCAN+rVV10 relaxation in a fixed cell, 2 runs (8 atoms, 16 k-points, cell with vacuum): 23 s (4 steps) and 25 s (5 steps) on 4 vCPUs (Intel Xeon).", "r²SCAN+rVV10 relaxation in a fixed cell, 8 runs (cell with vacuum): from 10 s (16 atoms, 16 k-points, 4 steps) to 1.8 min (96 atoms, 3 k-points, 5 steps) on 16 vCPUs, summing to 5.3 min.", "r²SCAN+rVV10 single point with band energies, 5 runs (cell with vacuum): from 14 s (16 atoms, 25 k-points, bands at 23 k-points) to 4.8 min (96 atoms, 4 k-points, bands at 10 k-points) on 16 vCPUs (Intel Xeon), summing to 9.0 min.", "r²SCAN+rVV10 single point with band energies (8 atoms, 36 k-points, bands at 1 k-point): 9 s on 4 vCPUs (Intel Xeon).", "HSE06 single point with band energies (8 atoms, 36 k-points, bands at 1 k-point): 10 s on 16 vCPUs (Intel Xeon).", "HSE06 single point, 5 runs (cell with vacuum): from 7 s (8 atoms, 9 k-points) to 3.7 min (64 atoms, 2 k-points) on 16 vCPUs, summing to 5.8 min.", "Together these used 8.3 vCPU-hours.", "These runs were for 5 cuts of its faces together."]}}